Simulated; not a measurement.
{"formula": "Pb3O2(OH)Cl", "space_group": "Pmc2_1", "property": "spin–orbit splittings at the band edges", "method": {"name": "r²SCAN with spin–orbit coupling", "program": "dft", "known_error": "In our tests on 11 semiconductors with no atom heavier than tellurium, r²SCAN's split-off energies were typically 5% under the measured ones (in Carrier and Wei, arXiv:cond-mat/0403409), while its gaps are usually too narrow, and its spin splittings have had only one test against measurement (Sakano et al., arXiv:1205.3005)."}, "notes": ["The bands, and so the gap, were made self-consistent with spin–orbit coupling, with no atom moved.", "Coordinates of k are in the reciprocal axes of the conventional cell.", "The remaining notes are on the crystal's structure and ground state.", "The gap in r²SCAN+rVV10 is typically 20 to 30% too narrow, by our tests.", "With spin–orbit coupling a gap in r²SCAN+rVV10 is usually too narrow, so it needn't be nearer the real one than the gap without."], "caution": "The crystal's structure or ground state is in some doubt; see the notes after the results.", "structure": {"cell": {"a": 5.791, "b": 6.87, "c": 15.079}, "sites": [["Pb", "2a", 0, 0.0354, 0], ["Pb", "2a", 0, 0.1255, 0.273], ["Pb", "2a", 0, 0.4296, 0.61], ["Pb", "2b", 0.5, 0.0854, 0.6407], ["Pb", "2b", 0.5, 0.2105, 0.8737], ["Pb", "2b", 0.5, 0.2949, 0.4278], ["O", "2a", 0, 0.2002, 0.7248], ["O", "2b", 0.5, 0.1646, 0.0289], ["O", "4c", 0.248, 0.0415, 0.3783], ["O", "4c", 0.2506, 0.2157, 0.5489], ["H", "2a", 0, 0.2797, 0.7785], ["H", "2b", 0.5, 0.2831, 0.0643], ["Cl", "2a", 0, 0.4716, 0.8959], ["Cl", "2b", 0.5, 0.4545, 0.1988]], "relaxed_in": "r²SCAN+rVV10", "starting_structure": "a measured one from the Crystallography Open Database"}, "values": {"r²SCAN_gap_without_the_coupling_eV": 2.54, "r²SCAN_gap_with_the_coupling_eV": 2.42, "valence_top_at": "near k = (0.21, 0, 0)", "conduction_bottom_at": "near k = (0, 0.02, 0)", "valence_spin_splitting_meV": 9, "conduction_spin_splitting_meV": 7, "conduction_spin_splitting_coefficient_α_eV_Å": 0.19}, "ground_state": {"method": "r²SCAN+rVV10", "program": "dft", "energy_above_hull_meV_per_atom": 0, "magnetic_order": "none"}, "notes_on_the_results": {"notes": ["Without the coupling, neither edge is a threefold level that lies clear of the other bands, so no split-off energy is given.", "Spins at the valence edge: the band's two branches lie 8.6 meV apart. The edge is a valley away from the k-points at which time reversal makes them meet, so it has no linear coefficient. Of such points the band comes nearest to the edge at Γ, 6.3 meV lower, near which its branches part by 2αk, with α of 0.16 eV Å along [0 1 0] and next to nothing across it.", "Spins at the conduction edge: the band's two branches lie 7.4 meV apart. The edge lies 0.019 Å⁻¹ from Γ, where time reversal makes them meet, and 1.5 meV lower than the band there. Near Γ they part by 2αk, with a linear coefficient α of 0.19 eV Å along [0 1 0] and next to nothing across it. The spins keep mostly to one axis, along [1 0 0]. Their component along it makes up 95% of their squared length, with each direction of k weighted by its splitting squared. Rashba's pattern makes up 29% of the spins' squared length, with the same weights.", "The remaining notes are on the crystal's structure and ground state.", "The ground state's band edges weren't searched for again with spin–orbit coupling, so its gap with that may be too wide."]}, "run_times": {"this_property": ["r²SCAN single point (32 atoms, 18 k-points): 30 s on 4 vCPUs (AMD EPYC).", "r²SCAN single point (32 atoms, 72 k-points): 21 s on 16 vCPUs (AMD EPYC).", "r²SCAN single point with band energies, 2 runs (32 atoms, 18 k-points): 15 s (bands at 11 k-points) and 29 s (bands at 49 k-points) on 16 vCPUs (AMD EPYC).", "r²SCAN+SOC single point with band energies (32 atoms, 18 k-points, with a search for the band edges over many further k-points): 3.5 min on 16 vCPUs (AMD EPYC).", "Together these used 75 vCPU-minutes."]}}